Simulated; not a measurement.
{"formula": "MgNb2Ir3Sb3", "space_group": "Cc", "property": "refractive index and optical absorption", "method": {"name": "r²SCAN by independent particles, moved to HSE06's gap, without excitons, local fields, phonons or spin–orbit coupling", "program": "dft", "known_error": "In our tests on 54 crystals with direct gaps over 1.2 eV, it missed the refractive index measured below the gap by 3% on average, while Abbe numbers were about a quarter too high, and absorption near the edge was often only half the measured."}, "notes": ["If p, d or f levels of Ir and Sb form a band edge, spin–orbit coupling mixes them, which can brighten a weak or forbidden transition, though not one that parity forbids.", "The onsets share the error of HSE06's gap. In our tests on nine compounds of Pd, Pt or Ir without moments, none an oxide, fluoride or chloride, HSE06 missed the measured gap by 0.3 eV on average, either way.", "Coordinates of k are in the reciprocal axes of the conventional cell."], "caution": "Some of these results are doubtful; see the notes after them.", "values": {"refractive_index_at_long_wavelengths": 3.92, "electronic_permittivity": 15.4, "refractive_index_at_589_nm": 5.02, "refractive_index_at_589_nm_by_polarisation": {"along b": 4.92, "nearly perpendicular to the bc plane": 4.93, "at 6° from c": 5.2}, "birefringence_at_long_wavelengths": 0.024, "birefringence_at_589_nm": 0.275, "abbe_number": null, "onset_of_direct_absorption_at_1_per_μm_eV": 1.76, "onset_above_band_gap_eV": 0.51, "onset_of_direct_absorption_at_10_per_μm_eV": 2.17, "direct_absorption_at_589_nm_per_μm": 6.7, "efficiency_of_an_ideal_solar_cell_0.5_μm_thick_by_direct_absorption_percent": 20.6}, "structure": {"cell": {"a": 7.61, "b": 13.176, "c": 7.618, "beta": 109.52}, "sites": [["Mg", "4a", 0, 0.0856, 0], ["Nb", "4a", 0.0024, 0.2514, 0.505], ["Nb", "4a", 0.0046, 0.4169, 0.005], ["Ir", "4a", 0.3649, 0.407, 0.1148], ["Ir", "4a", 0.3722, 0.2408, 0.6367], ["Ir", "4a", 0.3953, 0.0833, 0.1361], ["Sb", "4a", 0.2417, 0.0776, 0.7562], ["Sb", "4a", 0.2506, 0.247, 0.2576], ["Sb", "4a", 0.2654, 0.4198, 0.7484]], "relaxed_in": "r²SCAN", "starting_structure": "a calculated one from the Open Quantum Materials Database"}, "ground_state": {"method": "r²SCAN", "program": "dft", "energy_above_hull_meV_per_atom": 0, "magnetic_order": "none"}, "notes_on_the_results": {"notes": ["Every transition is moved up by 0.45 eV, which makes the least direct gap 1.26 eV, as in HSE06. That is also its band gap, to within 0.02 eV.", "The transition across r²SCAN's least direct gap, at the zone-boundary point k = (0, 1, 0), is weak: its Kane energy 2|p|²/m is 0.07 eV, as a mean over polarisations. The first transition at that point whose mean Kane energy is 1 eV or more lies 1.63 eV higher.", "Direct absorption that is under 1 per μm, but can still matter in a thick piece, begins at the least direct gap of 1.26 eV.", "The polarisations' onsets lie close together: their spread, from where one reaches 1 per μm to where all do, is 0.07 eV.", "Up to 8 eV, the mean ε₂, smoothed by 0.1 eV, has a peak of 23 at 3.1 eV.", "Light of 589 nm lies above the direct gap, so the index there is the real part of a complex one, which we haven't tested and which can change fast with the wavelength. The mean index rises by 0.5742 from 656 to 486 nm, for an Abbe number of 7.0, which doesn't count, since the crystal absorbs at or near those wavelengths.", "Sunlight (AM1.5G) offers 37.7 mA/cm² above the band gap of 1.25 eV, of which a film 500 nm thick on a mirror, with no reflection at its front, absorbs 23.8. With only the radiative loss of a perfect absorber with that gap, a film's efficiency would be 20.6%.", "Spin–orbit coupling, which is left out, narrows the band gap by 0.10 eV, but hardly changes the least direct one.", "The remaining notes are on the crystal's structure and ground state.", "Without spin–orbit coupling, a narrow gap in r²SCAN of a compound of Sb, Te, Hg or Tl can be too wide as well as too narrow."]}, "run_times": {"this_property": ["HSE06 single point with band energies (18 atoms, 36 k-points, bands at 3 k-points): 79 s on 16 vCPUs (AMD EPYC).", "r²SCAN single point with independent-particle optics (18 atoms, 96 k-points, 48-point k-mesh for the optics, 252 bands, k·p interpolation between the k-points): 71 s on 16 vCPUs (AMD EPYC).", "r²SCAN single point with independent-particle optics (18 atoms, 96 k-points, 1 k-point for the optics, 76 empty bands): 43 s on 16 vCPUs (AMD EPYC).", "Together these used 51 vCPU-minutes."]}}